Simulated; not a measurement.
{"formula": "CuAlTeS", "space_group": "Cc", "property": "phonon spectrum", "method": {"name": "harmonic phonons by finite displacements in r²SCAN", "program": "The DFT code for the forces and phonopy 4.13 for the dynamical matrices, with our own scripts for the force constants, their interpolation and the sums", "known_error": "In our tests of r²SCAN on insulators without moments, the highest optical frequency at Γ, without any longitudinal shift, was typically 1.3% from the measured one (91 crystals) and the entropy at 298 K 1.2% (62), with nine in ten within about 6 and 4%, but one soft polar mode was 30% too low. Those tests had phonopy's usual interpolation, and not this one, which hasn't been tested against measurement. It's least sure for the softest sound waves, which it can make too stiff or too soft, and so for the displacements, above all in layers, chains or molecules."}, "notes": ["The force constants are from frozen waves at 6 distinct wavevectors, on a superlattice that is at least 11 Å across.", "The LO–TO splitting is from Born charges and ε∞ found by perturbation theory with r²SCAN.", "The optical frequencies at Γ are without the shift of the longitudinal modes.", "The sums over the modes are given whether or not the crystal survives to each temperature, and leave out anharmonicity and thermal expansion.", "An instability between the calculated wavevectors could be missed, as could a weak one to a uniform strain.", "The Debye temperature is that of a Debye spectrum with the same mean frequency, and can lie far from the usual one, which rests on the sound waves.", "Wavevectors q are in the reciprocal axes of the conventional cell. After ≡ comes the shortest equivalent one.", "The values leave out spin–orbit coupling.", "The remaining notes are on the crystal's structure and ground state.", "r²SCAN puts Cu's and Ag's filled d levels too high, so such a compound's gap is typically 0.6 to 1.1 eV too narrow, and can close."], "structure": {"cell": {"a": 8.003, "b": 8.001, "c": 6.83, "beta": 124.73}, "sites": [["Cu", "4a", 0, 0.1511, 0], ["Al", "4a", 0.0449, 0.3941, 0.4986], ["Te", "4a", 0.148, 0.121, 0.7497], ["S", "4a", 0.15, 0.3788, 0.249]], "relaxed_in": "r²SCAN", "starting_structure": "a calculated one from the Open Quantum Materials Database"}, "values": {"has_imaginary_modes": false, "highest_frequency_cm-1": 450, "optical_frequencies_at_gamma_cm-1": [72, 72, 95, 98, 109, 124, 144, 146, 159, 162, 218, 233, 244, 263, 266, 300, 326, 369, 377, 412, 413], "highest_longitudinal_frequency_at_gamma_cm-1": 450, "frequencies_at_zone_boundary_cm-1": {"q = (1, 0, 0) ≡ (0, 1, 0)": [54, 60, 60, 64, 67, 76, 94, 122, 132, 141, 144, 158, 160, 200, 246, 255, 263, 266, 301, 330, 366, 394, 414, 422], "q = (1, 0, 1/2)": [56, 56, 63, 63, 73, 73, 100, 100, 140, 140, 158, 158, 182, 182, 242, 242, 266, 266, 318, 318, 380, 380, 419, 419], "q = (1/2, 1/2, 0)": [56, 68, 71, 79, 82, 86, 103, 114, 127, 137, 143, 156, 158, 211, 238, 246, 262, 262, 313, 318, 377, 393, 413, 420], "q = (1/2, 1/2, 1/2)": [58, 64, 70, 76, 81, 92, 103, 106, 135, 140, 154, 156, 174, 185, 238, 243, 262, 264, 299, 324, 373, 394, 420, 422], "q = (0, 0, 1/2)": [59, 59, 69, 69, 84, 84, 88, 88, 140, 140, 154, 154, 173, 173, 246, 246, 262, 262, 317, 317, 384, 384, 427, 427]}, "dispersion_cm-1": {"(ζ, 0, 0)": {"ζ = 0": [0, 0, 0, 72, 73, 95, 98, 109, 124, 144, 147, 159, 162, 218, 233, 243, 266, 267, 318, 326, 377, 387, 412, 414], "ζ = 1/4*": [30, 30, 61, 72, 76, 91, 92, 108, 125, 143, 147, 158, 161, 217, 234, 245, 264, 266, 318, 323, 381, 386, 412, 414], "ζ = 1/2*": [48, 49, 69, 76, 84, 85, 100, 108, 124, 141, 145, 157, 159, 213, 238, 246, 263, 263, 317, 320, 382, 388, 414, 415], "ζ = 3/4*": [54, 58, 67, 71, 74, 78, 91, 121, 131, 140, 144, 158, 158, 205, 246, 251, 261, 265, 307, 325, 373, 393, 414, 420], "ζ = 1": [54, 60, 60, 64, 67, 76, 94, 122, 132, 141, 144, 158, 160, 200, 246, 255, 263, 266, 301, 330, 366, 394, 414, 422]}, "(0, ζ, 0)": {"ζ = 0": [0, 0, 0, 72, 72, 95, 99, 109, 124, 144, 146, 160, 162, 218, 233, 244, 263, 269, 300, 330, 369, 392, 413, 429], "ζ = 1/4*": [23, 31, 48, 72, 76, 91, 100, 105, 125, 144, 145, 159, 162, 215, 235, 245, 263, 268, 300, 328, 370, 393, 413, 427], "ζ = 1/2*": [43, 55, 67, 73, 82, 87, 96, 104, 127, 141, 145, 157, 162, 209, 239, 250, 262, 267, 300, 327, 369, 396, 413, 423], "ζ = 3/4*": [54, 60, 63, 69, 73, 83, 90, 122, 125, 141, 145, 157, 161, 203, 244, 254, 262, 266, 301, 329, 367, 396, 414, 421], "ζ = 1": [54, 60, 60, 64, 67, 76, 94, 122, 132, 141, 144, 158, 160, 200, 246, 255, 263, 266, 301, 330, 366, 394, 414, 422]}, "(0, 0, ζ)": {"ζ = 0": [0, 0, 0, 72, 73, 95, 98, 109, 124, 144, 146, 159, 164, 218, 233, 243, 265, 267, 314, 326, 370, 377, 412, 437], "ζ = 1/8*": [21, 21, 34, 72, 72, 94, 97, 107, 123, 144, 147, 159, 164, 214, 234, 246, 265, 265, 314, 325, 372, 378, 414, 437], "ζ = 1/4*": [40, 40, 60, 70, 74, 90, 92, 102, 123, 144, 149, 158, 164, 203, 238, 249, 262, 265, 314, 323, 377, 380, 417, 434], "ζ = 3/8*": [54, 55, 67, 69, 81, 87, 88, 94, 130, 143, 151, 157, 166, 188, 242, 250, 261, 264, 315, 320, 382, 383, 422, 431], "ζ = 1/2": [59, 59, 69, 69, 84, 84, 88, 88, 140, 140, 154, 154, 173, 173, 246, 246, 262, 262, 317, 317, 384, 384, 427, 427]}}, "density_of_states": {"bin_width_cm-1": 25, "percent_of_modes": [0, 2, 15, 12, 5, 10, 10, 2, 2, 8, 9, 0, 7, 1, 2, 6, 7, 1]}, "mean_frequency_cm-1": 200, "mean_frequency_by_element_cm-1": {"Cu": 116, "Al": 299, "Te": 121, "S": 266}, "debye_temperature_of_the_mean_frequency_K": 384, "widest_gap_cm-1": 36, "branch_groups": [{"branches": 14, "range_cm-1": [0, 218], "kinetic_energy_percent": {"Cu": 41, "Te": 39, "S": 11}}, {"branches": 4, "range_cm-1": [233, 269], "kinetic_energy_percent": {"S": 69, "Al": 16}}, {"branches": 2, "range_cm-1": [299, 330], "kinetic_energy_percent": {"Al": 84, "Te": 11}}, {"branches": 2, "range_cm-1": [366, 397], "kinetic_energy_percent": {"Al": 58, "S": 40}}, {"branches": 2, "range_cm-1": [412, 450], "kinetic_energy_percent": {"Al": 58, "S": 42}}], "zero_point_energy_meV_per_atom": 37.2, "vibrational_free_energy_meV_per_atom": {"50 K": 37, "100 K": 33, "200 K": 14, "298 K": -14, "600 K": -143, "1000 K": -372}, "vibrational_entropy_J_per_K_mol_atoms": {"50 K": 4.0, "100 K": 11.3, "200 K": 23.4, "298 K": 32.0, "600 K": 48.6, "1000 K": 61.1}, "isochoric_heat_capacity_J_per_K_mol_atoms": {"50 K": 7.3, "100 K": 14.1, "200 K": 20.4, "298 K": 22.6, "600 K": 24.3, "1000 K": 24.7}, "isochoric_specific_heat_at_298_K_J_per_g_K": 0.362, "mean_on_site_force_constant_N_per_m": {"Cu": 60, "Al": 160, "Te": 143, "S": 153}, "rms_displacement_along_one_axis_at_298_K_Å": {"Cu": 0.123, "Al": 0.096, "Te": 0.092, "S": 0.093}, "rms_displacement_along_one_axis_at_0_K_Å": {"Cu": 0.053, "Al": 0.053, "Te": 0.038, "S": 0.05}, "rms_displacement_by_axis_at_298_K_Å": {"Cu": {"a": 0.124, "b": 0.124, "c": 0.121}, "Al": {"a": 0.097, "b": 0.097, "c": 0.093}, "Te": {"a": 0.091, "b": 0.092, "c": 0.095}, "S": {"a": 0.093, "b": 0.093, "c": 0.089}}}, "ground_state": {"method": "r²SCAN", "program": "dft", "energy_above_hull_meV_per_atom": 45, "magnetic_order": "none"}, "notes_on_the_results": {"notes": ["For the interpolation, each force constant, apart from the dipoles' part, which is summed by Ewald's method, is shared among its pair's periodic images, with weights that fall as the seventh power of their distance, and the shares are then adjusted to meet Born and Huang's conditions of rotational invariance and zero stress. That leaves the modes at the superlattice's own wavevectors as they were calculated.", "The zone's boundary is listed only where a wave doubles the cell. The softest mode there has 54% of its kinetic energy on Te and 42% on Cu, and moves the atoms mostly along c. Cu moves furthest.", "The dispersion's lines are in the reciprocal axes of the conventional cell, and run from Γ up to the wave that doubles the primitive cell. A point with * is interpolated, which is least sure for the lowest branches, and can make a real mode imaginary, or an imaginary one real. At ζ = 0 the longitudinal modes have their shift for that direction."]}, "run_times": {"this_property": ["r²SCAN single point, 25 runs (8 atoms, 128 k-points): 18 to 28 s each on 4 vCPUs (AMD EPYC), summing to 9.1 min.", "r²SCAN single point, 86 runs (16 atoms, 64 k-points): 11 to 23 s each on 16 vCPUs, summing to 22 min.", "r²SCAN DFPT permittivity and Born charges with their ground state (8 atoms, 80 k-points, 288-point k-mesh for the density and further k-points of its own for the field's response): 57 s on 16 vCPUs (AMD EPYC).", "phonopy, phonon spectrum and thermal properties from given force constants (8 atoms): 3 s on 4 vCPUs (AMD EPYC).", "phonopy, phonon spectrum and thermal properties from given force constants (8 atoms): 10 s on 1 vCPU (Intel Xeon).", "phonopy, phonon density of states from given force constants (8 atoms): 4 s on 1 vCPU (Intel Xeon).", "phonopy, phonon dispersion from given force constants (8 atoms): 1 s on 1 vCPU (Intel Xeon).", "Together these used 6.8 vCPU-hours."]}}